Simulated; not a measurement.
{"formula": "Al2AsP", "space_group": "P-4m2", "property": "point defect", "of": {"defect": "Si on Al's site"}, "method": {"name": "r²SCAN supercell at one k-point, searched from several starting structures in PBEsol, corrected for its size, and set against HSE06's band edges", "program": "VASP 6.6.1, with our DFT code for the band edges and the permittivity, and pydefect 0.10.1 for the correction"}, "notes": ["Charges from +1 to −1 were calculated, in a supercell of 48 atoms whose images lie 10.4 Å apart. There, at one mean-value k-point, away from Γ, VASP relaxed twelve defect structures with PBEsol, and then, with r²SCAN, the best at each charge that the defect held. A relaxation stops, often at its first step in the second functional, once it is predicted to gain under 4 meV more in the first or 8 meV in the second, and that gain is counted. One that runs out of steps may have up to 50 meV left. The size correction (after Kumagai and Oba) uses a static permittivity of 9.8 to 9.9 by axis.", "Only the nearest neighbours are listed, so longer bonds may be left out.", "The remaining notes are on the crystal's structure and ground state.", "The gap in r²SCAN is typically 20 to 30% too narrow, by our tests."], "caution": "Some of these results are doubtful; see the notes after them.", "structure": {"cell": {"a": 3.943, "c": 5.578}, "sites": [["Al", "2g", 0, 0.5, 0.2581], ["As", "1a", 0, 0, 0], ["P", "1c", 0.5, 0.5, 0.5]], "relaxed_in": "r²SCAN", "starting_structure": "a calculated one, made by putting other elements into a structure from the Materials Project or the Crystallography Open Database and relaxing it with the learned potential PET-OMat"}, "values": {"host_band_gap_eV": 1.92, "stable_charges": [1, 0], "transition_levels": [{"charges": "+1/0", "above_valence_band_eV": 1.88, "below_conduction_band_eV": 0.04, "kind": "shallow donor"}], "formation_energy_with_fermi_level_at_valence_band_top_eV": {"+1": -0.9, "0": 0.98}, "formation_energy_with_fermi_level_in_mid_gap_eV": 0.06, "growth_for_these_energies": {"favours_the_defect": "most", "chemical_potentials_from_elements_at_0_K_eV": {"Si": 0.0, "Al": -1.0}, "in_equilibrium_with": ["the phases into which the crystal would decompose, in its place", "solid AlAs from the Materials Project", "solid SiAs (structure by analogy)"]}}, "ground_state": {"method": "r²SCAN", "program": "our DFT code", "energy_above_hull_meV_per_atom": 7, "magnetic_order": "none"}, "notes_on_the_results": {"notes": ["Aligned by the mean electrostatic potential, HSE06's valence-band top lies 0.28 eV below r²SCAN's, and its conduction-band bottom 0.05 eV above r²SCAN's, whose gap is 1.59 eV with the supercell's settings. Unless it is said below, a deep level stays put while those edges move, so its depth changes by that edge's shift.", "The level (+1/0) is shallow: no deeper state of its electron was found by a search that began in PBEsol, and a hydrogen-like model with a calculated band mass of 0.31 free-electron masses binds it by roughly 0.043 eV.", "At a charge of +1, it has 2 P at 2.31 Å and 2 As at 2.38 Å, where Al had 2 P at 2.39 Å and 2 As at 2.44 Å.", "These energies put the crystal 7 meV per atom above its competing phases of other formulas, which is within the functional's error, so it is taken as level with them, which narrows the chemical potentials' range or fixes them.", "With the Fermi level at the valence-band top, the formation energy is 3.75 eV at a charge of −1. By these runs that charge is never stable, and in a larger cell the defect may not keep it.", "With the Fermi level less than 0.90 eV above the valence-band top its energy is below zero, so it would form until it had pushed the Fermi level back.", "Another form of this crystal is 3 meV per atom lower, so this one may be unstable to a distortion that this supercell can't hold."], "on_the_method": {"known_error": "Twenty donors' levels were 0.15 eV from measured ones on average, but the seven deeper than 0.1 eV were 0.4 off and the worst 1.4; formation energies were 0.5 eV off for Schottky and Frenkel pairs, nearly all in halides, and a like calculation of neutral oxygen vacancies was 0.8 eV off."}}, "run_times": {"this_property": ["Our DFT code, r²SCAN single point (4 atoms, 96 k-points): 5 s on 4 vCPUs (AMD EPYC).", "Our DFT code, HSE06 single point (4 atoms, 108 k-points): 10 s on 16 vCPUs (AMD EPYC).", "Our DFT code, r²SCAN single point with band energies (4 atoms, 216 k-points, bands at 4 k-points): 6 s on 4 vCPUs (AMD EPYC).", "Our DFT code, r²SCAN DFPT Γ-point phonons, permittivity and Born charges with their ground state (4 atoms, 245 k-points, 700-point k-mesh for the density and further k-points of its own for the field's response): 57 s on 4 vCPUs (AMD EPYC).", "pydefect, finite-size charge corrections, 12 runs: 2 to 3 s each on 4 vCPUs, summing to 26 s.", "Its runs, timed or not, include those on the perfect crystal, and any on an element, but not those behind its hull of competing phases."]}}